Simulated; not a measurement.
{"formula": "NaLiReCl6", "space_group": "P-31c", "property": "electric field gradients and quadrupole couplings", "method": {"name": "r²SCAN", "program": "dft", "known_error": "In our tests on 74 crystals, none a known magnet or with a U, 83 quadrupole couplings lay typically 10% from the measured ones, but small ones can be far off, and in four salts with nearly degenerate d orbitals Fe's Mössbauer splittings were mostly 1.6 to 3 times too large."}, "notes": ["The gradients are for atoms at rest. Vzz is the tensor's principal value of largest size. A coupling is the size of eQVzz/h, for the isotope's tabulated quadrupole moment Q (Stone, IAEA, INDC(NDS)-0833, 2021). The gradients are calculated with harder PAW data than usual, which can change the gradients at elements other than Re by about a tenth.", "Spin–orbit coupling is left out, which can move the gradients at and beside Re. In our tests it moved some heavy elements' by next to nothing, and Bi's in Bi₂Se₃ by over half.", "The gradients are those of the magnetic state, whose order, uneven filling of the orbitals or slight distortion can give a site a gradient or an asymmetry that the structure's symmetry forbids. Where it makes a site's atoms differ, the largest is given. An NQR line leaves out the hyperfine field of that order, which would split it.", "The remaining notes are on the crystal's structure and ground state.", "With spin–orbit coupling a gap in r²SCAN is usually too narrow, so it needn't be nearer the real one than the gap without.", "The magnetic orders were compared without spin–orbit coupling, which is strong on Re, and can change which is lowest.", "r²SCAN can choose the wrong magnetic order, or give one to a crystal that really has none."], "caution": "The crystal's structure or ground state is in some doubt; see the notes after the results.", "structure": {"cell": {"a": 6.351, "c": 12.081}, "sites": [["Na", "2b", 0, 0, 0], ["Li", "2c", "1/3", "2/3", 0.25], ["Re", "2d", "2/3", "1/3", 0.25], ["Cl", "12i", 0.0211, 0.3698, 0.6371]], "relaxed_in": "r²SCAN", "starting_structure": "a calculated one from the Alexandria database"}, "values": {"sites": {"Na": {"Vzz_1e21_V_per_m2": -0.192, "asymmetry": 0.01, "isotope": "23Na", "quadrupole_coupling_size_MHz": 0.482, "highest_NQR_line_MHz": 0.241}, "Li": {"Vzz_1e21_V_per_m2": 0.012, "asymmetry": 0.03, "isotope": "7Li", "quadrupole_coupling_size_MHz": 0.012, "highest_NQR_line_MHz": 0.006}, "Re": {"Vzz_1e21_V_per_m2": -0.23, "asymmetry": 0.07, "Vzz_axis": "along c", "isotope": "187Re", "quadrupole_coupling_size_MHz": 10.7, "highest_NQR_line_MHz": 3.22}, "Cl": {"Vzz_1e21_V_per_m2": 15.1, "asymmetry": 0.26, "isotope": "35Cl", "quadrupole_coupling_size_MHz": 29.8, "highest_NQR_line_MHz": 15.1}}}, "ground_state": {"method": "r²SCAN", "program": "dft", "energy_above_hull_meV_per_atom": 0, "magnetic_order": "antiferromagnetic"}, "notes_on_the_results": {"notes": ["By Löwdin's projections, Re's d orbitals hold 5.26 electrons, and dxy + dx²−y² − (dxz + dyz)/2 − dz² is 0.00, with z along the axis of Vzz. These counts move charge from anions to cations, so they compare only between sites with like neighbours, and to about 0.03 electron. A positive imbalance makes Vzz more positive, but uneven p orbitals, which aren't counted, often outweigh it.", "The remaining notes are on the crystal's structure and ground state.", "The ground state's band edges weren't searched for again with spin–orbit coupling, so its gap with that may be too wide.", "Without a U, the gap in r²SCAN of a compound with moments on an open d shell can be several times too narrow."]}, "run_times": {"this_property": ["r²SCAN single point with electric field gradients (36 atoms, 54 k-points, spin-polarised, 800 eV cutoff): 80 s on 16 vCPUs (AMD EPYC).", "r²SCAN single point (36 atoms, 54 k-points, spin-polarised): 34 s on 16 vCPUs (AMD EPYC).", "Together these used 30 vCPU-minutes."]}}